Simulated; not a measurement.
{"formula": "CuInSnSe4", "space_group": "Imma", "property": "spin–orbit splittings at the band edges", "method": {"name": "r²SCAN with spin–orbit coupling", "program": "dft", "known_error": "In our tests on 11 semiconductors with no atom heavier than tellurium, r²SCAN's split-off energies were typically 5% under the measured ones (in Carrier and Wei, arXiv:cond-mat/0403409), while its gaps are usually too narrow, and its spin splittings have had only one test against measurement (Sakano et al., arXiv:1205.3005)."}, "notes": ["The bands, and so the gap, were made self-consistent with spin–orbit coupling, with no atom moved.", "The crystal has an inversion, which with time reversal keeps every level twofold, so no band's spins are split.", "Coordinates of k are in the reciprocal axes of the conventional cell.", "The remaining notes are on the crystal's structure and ground state.", "r²SCAN+rVV10 puts Cu's and Ag's filled d levels too high, so such a compound's gap is typically 0.6 to 1.1 eV too narrow, and can close."], "values": {"r²SCAN_gap_without_the_coupling_eV": 0.16, "r²SCAN_gap_with_the_coupling_eV": 0.15, "valence_top_at": "near k = (0, 0.5, 0)", "conduction_bottom_at": "Γ", "valence_spin_splitting_meV": 0, "valence_spin_splitting_coefficient_α_eV_Å": 0, "conduction_spin_splitting_meV": 0, "conduction_spin_splitting_coefficient_α_eV_Å": 0}, "measured": ["Measured on CuInSnSe4 (tetragonal): band gap 0.71 eV."], "structure": {"cell": {"a": 7.771, "b": 7.816, "c": 10.991}, "sites": [["Cu", "4e", 0, 0.25, 0.6336], ["In", "4c", 0.25, 0.25, 0.25], ["Sn", "4a", 0, 0, 0], ["Se", "8h", 0, 0.0059, 0.2452], ["Se", "8i", 0.247, 0.25, 0.999]], "relaxed_in": "r²SCAN+rVV10", "starting_structure": "a calculated one from the Alexandria database"}, "ground_state": {"method": "r²SCAN+rVV10", "program": "dft", "energy_above_hull_meV_per_atom": 3, "magnetic_order": "none"}, "notes_on_the_results": {"notes": ["Without the coupling, neither edge is a threefold level that lies clear of the other bands, so no split-off energy is given."]}, "run_times": {"this_property": ["r²SCAN single point, 2 runs (14 atoms): 9 s (3×3×3 k-mesh) and 19 s (5×5×5 k-mesh) on 4 vCPUs (AMD EPYC).", "r²SCAN single point with band energies (14 atoms, 4×4×4 k-mesh, bands at 93 k-points): 18 s on 16 vCPUs (AMD EPYC).", "r²SCAN single point with band energies, 2 runs (14 atoms, 4×4×4 k-mesh, bands at 11 k-points): 16 to 18 s each on 4 vCPUs (AMD EPYC).", "r²SCAN+SOC single point with band energies (14 atoms, 48 k-points, with a search for the band edges over many further k-points): 27 s on 16 vCPUs (AMD EPYC).", "Together these used 16 vCPU-minutes."]}}